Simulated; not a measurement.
{"formula": "Tl3AgZr2Se6", "space_group": "C2/m", "property": "electric field gradients and quadrupole couplings", "method": {"name": "r²SCAN+rVV10", "program": "dft", "known_error": "In our tests on 74 crystals, 83 quadrupole couplings of various elements lay typically 10% from the measured ones, and within 25% four times in five, though small ones can be far off."}, "notes": ["The gradients are for atoms at rest. Vzz is the tensor's principal value of largest size. A coupling is the size of eQVzz/h, for the isotope's tabulated quadrupole moment Q (Stone, IAEA, INDC(NDS)-0833, 2021). A site's number counts its element's sites in the structure's order.", "Spin–orbit coupling is left out, which can move the gradients at and beside Tl. In our tests it moved some heavy elements' by next to nothing, and Bi's in Bi₂Se₃ by over half.", "We haven't compared a gradient at Tl1 and Tl2 with measurement, so the known error doesn't cover it.", "The remaining notes are on the crystal's structure and ground state.", "r²SCAN+rVV10 puts Cu's and Ag's filled d levels too high, so such a compound's gap is typically 0.6 to 1.1 eV too narrow, and can close."], "caution": "Some of these results are doubtful; see the notes after them.", "structure": {"cell": {"a": 6.869, "b": 11.896, "c": 7.961, "beta": 106.21}, "sites": [["Tl", "2a", 0, 0, 0], ["Tl", "4g", 0, 0.3424, 0], ["Ag", "2d", 0, 0.5, 0.5], ["Zr", "4h", 0, 0.1675, 0.5], ["Se", "4i", 0.2141, 0, 0.6941], ["Se", "8j", 0.2464, 0.3217, 0.7063]], "relaxed_in": "r²SCAN+rVV10", "starting_structure": "a calculated one from the Alexandria database"}, "values": {"sites": {"Tl1": {"Vzz_1e21_V_per_m2": -13.6, "asymmetry": 0.19}, "Tl2": {"Vzz_1e21_V_per_m2": -8.8, "asymmetry": 0.9}, "Ag": {"Vzz_1e21_V_per_m2": -2.33, "asymmetry": 0.78}, "Zr": {"Vzz_1e21_V_per_m2": -1.8, "asymmetry": 0.13, "Vzz_axis": "at 53° to its shortest bond (to Se)", "isotope": "91Zr", "quadrupole_coupling_size_MHz": 7.68, "highest_NQR_line_MHz": 2.3}, "Se1": {"Vzz_1e21_V_per_m2": 5.52, "asymmetry": 0.61}, "Se2": {"Vzz_1e21_V_per_m2": 4.14, "asymmetry": 0.98}}}, "ground_state": {"method": "r²SCAN+rVV10", "program": "dft", "energy_above_hull_meV_per_atom": 24, "magnetic_order": "none"}, "notes_on_the_results": {"notes": ["Where the asymmetry is near 1, Vzz's sign and axis say little."]}, "run_times": {"this_property": ["r²SCAN+rVV10 single point with electric field gradients (12 atoms, 160 k-points): 16 s on 16 vCPUs (Intel Xeon)."]}}